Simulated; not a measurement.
{"formula": "Ba2In2O5", "space_group": "Ima2", "property": "Seebeck coefficient against doping and temperature", "of": {"carriers": "holes"}, "method": {"name": "Boltzmann equation at a constant relaxation time, on r²SCAN's bands with spin–orbit coupling", "program": "The DFT code and BoltzTraP2 26.3.1", "known_error": "In our only tests with gaps over 1 eV in r²SCAN, on three oxides and TiCoSb, whose gaps reach 2.2 eV, it fell short of all 14 measured coefficients, typically by a third. Our checks add no k-points between the lines that a note describes, so a value can occasionally be off by several times what they show, above all where many bands cross near an edge, as in a supercell."}, "notes": ["Each mass is that of one parabolic band with as many holes and the same conductivity or Seebeck coefficient.", "While one sign of carrier conducts, the coefficient depends on how the relaxation time changes with energy, and not on its length. The second set of values has scattering in proportion to the density of states, which in doped crystals missed measurements by more, nearly always falling short, and sometimes had the wrong sign.", "The highest power factor is sought among the dopings of 10¹⁷ to 10²¹ per cm³ that give the coefficient the carriers' own sign, and leave the Fermi level within 0.5 eV of the gap.", "Doping only moves the Fermi level in the static crystal's bands, which is crude at 10²¹ per cm³. Phonon drag and polarons are left out, and whether the crystal can be so doped or so heated isn't calculated.", "The remaining notes are on the crystal's structure and ground state.", "The gap of an oxide of Zn, Cd, In or tetravalent Sn in r²SCAN is often half the real one."], "caution": "Some of these results are doubtful; see the notes after them.", "structure": {"cell": {"a": 16.709, "b": 6.135, "c": 5.983}, "sites": [["Ba", "8c", 0.1089, 0.0152, 0], ["In", "4a", 0, 0, 0.4952], ["In", "4b", 0.25, 0.5632, 0.0263], ["O", "4b", 0.25, 0.6332, 0.3686], ["O", "8c", 0.008, 0.7459, 0.2488], ["O", "8c", 0.1371, 0.0537, 0.4741]], "relaxed_in": "r²SCAN", "starting_structure": "a calculated one from the Materials Project"}, "values": {"net_doping_per_cm3": [1e+18, 1e+19, 1e+20, 1e+21], "seebeck_coefficient_microvolt_per_K": {"300 K": [528, 329, 134, 18], "600 K": [587, 389, 191, 36], "900 K": [623, 425, 227, 58]}, "seebeck_coefficient_with_scattering_by_density_of_states_microvolt_per_K": {"300 K": [523, 324, 128, -4], "600 K": [575, 376, 177, -2], "900 K": [601, 404, 205, 11]}, "seebeck_coefficient_by_axis_microvolt_per_K": {"a": {"300 K": [618, 421, 232, 130], "600 K": [844, 646, 450, 282], "900 K": [null, 841, 646, 382]}, "b": {"300 K": [525, 326, 130, 8], "600 K": [580, 382, 184, 23], "900 K": [613, 415, 217, 48]}, "c": {"300 K": [530, 331, 136, 22], "600 K": [592, 393, 196, 42], "900 K": [629, 431, 234, 63]}}, "conductivity_over_relaxation_time_1e18_per_ohm_m_s": {"300 K": [0.038, 0.38, 3.7, 25], "600 K": [0.036, 0.36, 3.5, 24], "900 K": [0.033, 0.33, 3.2, 22]}, "conductivity_over_relaxation_time_by_axis_1e18_per_ohm_m_s": {"a": {"300 K": [7.8e-07, 8e-06, 0.00011, 0.017], "600 K": [2.5e-06, 2.5e-05, 0.00032, 0.034], "900 K": [1.8e-05, 0.00012, 0.0015, 0.071]}, "b": {"300 K": [0.048, 0.48, 4.6, 24], "600 K": [0.044, 0.44, 4.2, 23], "900 K": [0.039, 0.38, 3.7, 21]}, "c": {"300 K": [0.065, 0.65, 6.4, 51], "600 K": [0.063, 0.63, 6.2, 49], "900 K": [0.059, 0.59, 5.8, 43]}}, "undoped_seebeck_coefficient_microvolt_per_K": {"900 K": -375}, "undoped_seebeck_coefficient_with_scattering_by_density_of_states_microvolt_per_K": {"900 K": -747}, "undoped_seebeck_coefficient_by_axis_microvolt_per_K": {"a": {"900 K": -894}, "b": {"900 K": -297}, "c": {"900 K": -90}}, "undoped_conductivity_over_relaxation_time_1e18_per_ohm_m_s": {"900 K": 0.00094}, "undoped_conductivity_over_relaxation_time_by_axis_1e18_per_ohm_m_s": {"a": {"900 K": 0.00075}, "b": {"900 K": 0.00097}, "c": {"900 K": 0.0011}}, "undoped_carriers_of_each_sign_per_cm3": {"900 K": 7800000000000000.0}, "fermi_level_below_the_valence_band_top_eV": {"300 K": [-0.11, -0.05, 0.03, 0.32], "600 K": [-0.25, -0.13, 0.01, 0.31], "900 K": [-0.41, -0.23, -0.04, 0.28]}, "conductivity_mass_in_electron_masses": {"300 K": [0.75, 0.75, 0.76, 1.1], "600 K": [0.79, 0.79, 0.81, 1.2], "900 K": [0.86, 0.87, 0.89, 1.3]}, "seebeck_mass_in_electron_masses": {"300 K": [1.3, 1.3, 1.1, 0.59], "600 K": [1.0, 1.0, 0.96, 0.61], "900 K": [0.91, 0.91, 0.87, 0.66]}, "highest_power_factor_over_relaxation_time_1e10_W_per_m_K2_s": {"300 K": 7.0, "600 K": 13, "900 K": 18}, "doping_at_that_power_factor_per_cm3": {"300 K": 7e+19, "600 K": 1e+20, "900 K": 2e+20}, "seebeck_coefficient_at_that_power_factor_microvolt_per_K": {"300 K": 169, "600 K": 172, "900 K": 176}, "gap_of_these_bands_eV": 1.4}, "ground_state": {"method": "r²SCAN", "program": "dft", "energy_above_hull_meV_per_atom": 1, "magnetic_order": "none"}, "notes_on_the_results": {"notes": ["The bands have a gap of 1.40 eV, against a gap of 1.40 eV without spin–orbit coupling.", "Within 0.3 eV of their top, the valence bands have maxima at the zone-boundary point k = (1, 0, 0) (one valley). Here k is in the reciprocal axes of the conventional cell. Valleys with a barrier of under 15 meV between them count as one. Where two bands cross, the interpolation can make the crossing look like a valley.", "The sums count the calculated bands' states within 1.2 eV of the band edges, with BoltzTraP2's limit on the Fermi function's argument (fd._FD_XMAX) set to 60. For the second set, our script finds the mean squared velocity at each energy in bins of 0.005 meV, on up to eight randomly shifted k-meshes.", "BoltzTraP2 interpolated the bands from 263 k-points that symmetry leaves distinct, and misses further points near the edges by about 1 meV. The crystal's lattice planes lie up to 8.4 Å apart, so each k-point near a band edge was put on a line of 16 across the zone, at right angles to those planes. As a check, the sums were repeated with lines of half as many, and with a Fourier series that is smoother from one line to the next, each time with other random shifts. That changes the given tables of Seebeck coefficients and conductivities by 5% or less, with a coefficient's size taken as at least 86 μV/K and at most 500. Any that it changes by over 5%, or doesn't give, is null, as is an axis's coefficient wherever its conductivity is. So is any mass or power factor that rests on one, or itself changes by over 10%, or whose best doping isn't settled.", "The undoped values hang on the gap, and the coefficient above all on the assumption that electrons and holes have the same relaxation time. At 900 K they hold only for a perfect crystal, since a real one's defects can outnumber so few carriers. At 300 and 600 K so few carriers cross the gap that they aren't given.", "The values without an axis are for grains of all orientations side by side. It can conduct under 5% as well along a as it does at best, so the coefficient there is of little use, and a few carriers of the other sign can set it.", "The remaining notes are on the crystal's structure and ground state.", "Learned potentials relaxed some other structures of this formula and put them higher, and DFT didn't calculate them, so one may still be lower."]}, "run_times": {"this_property": ["r²SCAN+SOC single point with band energies, 4 runs (18 atoms, 32 k-points): from 2.0 min (bands at 31 k-points) to 8.3 min (bands at 119 k-points) on 16 vCPUs, summing to 15 min.", "BoltzTraP2, band interpolation and Boltzmann transport, 3 runs (18 atoms, 24 bands): from 30 s (189 irreducible k-points) to 32 s (263 irreducible k-points) on 4 vCPUs (AMD EPYC), summing to 92 s.", "BoltzTraP2, band interpolation and search for valleys (18 atoms, 24 bands, 150 irreducible k-points): 3 s on 4 vCPUs (AMD EPYC).", "Together these used 4.0 vCPU-hours."]}}